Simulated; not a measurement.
{"series": "Interstitial N at the interface, for amorphous SiO₂ between electrodes, by the electrode", "what_changes": "the electrode", "about": "These values are gathered from the members' own records, and the series may have further members that aren't given here. A pair of members is compared in the methods that have both. The methods disagree on it if two put it in opposite orders, each by more than any stated margin, and it's otherwise too close to tell if one is within that margin. Signs are counted likewise. A percentage is null where the mean size is within the margin. Agreement between methods doesn't show that they're right.", "quantities": [{"quantity": "the formation energy at the electrode's Fermi level, with atoms from their elements, in eV", "methods_and_checks": ["Plane-wave PAW DFT, with waves that fade out about a cutoff of 510 eV and end at 561, a shifted 2×2×1 k-mesh and 0.2 eV of Gaussian smearing, extrapolated to none. The meta-GGA r²SCAN relaxed all the atoms, and so did the screened hybrid HSE06 for a defect that was put over 3.5 Å into the oxide. The other values, with the meta-GGA LAK's and the GGA PBEsol's, are single points on r²SCAN's structures. Each functional's last run had a search for lower electronic states, and a free spin unless a note says otherwise. A hybrid gives the oxide the widest gap of these, and is the least suited to the metal. Against 10 measured barriers for electrons, in stacks with stoichiometric interfaces, HSE06 was 1.34 eV off on average (42% of their size), mostly too low. That failed our check, as it did no better between like cases than predicting no change. Against 8 measured barriers for electrons, in stacks with oxidised interfaces, HSE06 was 0.80 eV off on average (25% of their size), mostly too low. That failed our check, as it did no better between like cases than predicting no change. A defect's shift of the barrier had the measured sign in 9 of 9 cases in HSE06, as a median over sites, though 7 of those medians were under 0.1 eV. No formation energy or size of a shift was checked. The members also differ in their sites' own bonding. Each stack has its own density, of 6 to 11 × 10¹³ defects per cm², and no energy is corrected to a lone defect."], "members": [{"member": "Mo(110) with 1.8 more O per nm², in the electrode's outer plane at interface 1", "HSE06": -1.73, "LAK": -1.47, "r²SCAN": -1.73, "PBEsol": -1.92}, {"member": "Ru(0001) with 1.1 more O per nm², 1.0 Å from the electrode's outer plane at interface 1", "note": "The defect's forces on r²SCAN's structure reach 0.7 eV/Å in HSE06, so a relaxation of its own would lower that energy. With a free spin HSE06 makes a false magnet of this electrode (0.32 μB on its average atom), so its values here have no spin.", "HSE06": -1.41, "LAK": -1.16, "r²SCAN": -1.38, "PBEsol": -1.58}, {"member": "TaN(001) with 4.0 more O per nm², 2.0 Å from the electrode's outer plane at interface 1", "note": "In r²SCAN the bonding also changed over 5 Å from the defect (Ta117–O272), which is particular to this model, and the bands' shifts include that dipole. The barrier's shift is this form's, and not the defect's in general. In r²SCAN another form, in which no atom has left its site, is 0.68 eV higher, and at this cell's density shifts it by +0.58 eV instead of +0.33. The defect's forces on r²SCAN's structure reach 0.6 eV/Å in PBEsol, so a relaxation of its own would lower that energy.", "HSE06": -0.03, "LAK": -0.69, "r²SCAN": -0.51, "PBEsol": -0.25}, {"member": "TiN(001) with 1.7 more O per nm², 2.0 Å from the electrode's outer plane at interface 1", "note": "The barrier's shift is this form's, and not the defect's in general. In r²SCAN another form is 0.08 eV higher, and at this cell's density shifts it by +0.44 eV instead of +0.25.", "HSE06": 0.3, "LAK": -0.09, "r²SCAN": 0.15, "PBEsol": 0.59}, {"member": "W(110) with 1.8 more O per nm², 1.3 Å from the electrode's outer plane at interface 1", "HSE06": -1.56, "LAK": -1.54, "r²SCAN": -1.71, "PBEsol": -1.77}], "agreement": {"margin": 0.05, "all methods": {"on_each_member's_sign": {"agree": 3, "disagree": 1, "too_close_to_tell": 1}, "on_each_pair's_order": {"agree": 9, "disagree": 1}}, "LAK against HSE06": {"on_each_member's_sign": {"agree": 3, "disagree": 1, "too_close_to_tell": 1}, "on_each_pair's_order": {"agree": 9, "disagree": 1}, "mean_difference": -0.104, "mean_absolute_difference_as_percent_of_the_mean_size": 31.4, "mean_absolute_difference_in_changes_between_members_as_percent_of_their_mean_size": 44.4}, "r²SCAN against HSE06": {"on_each_member's_sign": {"agree": 4, "disagree": 0, "too_close_to_tell": 1}, "on_each_pair's_order": {"agree": 9, "disagree": 0, "too_close_to_tell": 1}, "mean_difference": -0.15, "mean_absolute_difference_as_percent_of_the_mean_size": 16.1, "mean_absolute_difference_in_changes_between_members_as_percent_of_their_mean_size": 20.9}, "PBEsol against HSE06": {"on_each_member's_sign": {"agree": 4, "disagree": 0, "too_close_to_tell": 1}, "on_each_pair's_order": {"agree": 10, "disagree": 0}, "mean_difference": -0.1, "mean_absolute_difference_as_percent_of_the_mean_size": 21.5, "mean_absolute_difference_in_changes_between_members_as_percent_of_their_mean_size": 19.0}}}, {"quantity": "the shift of the electron barrier at the nearer interface, scaled in proportion to 10¹⁴ defects per cm², in eV", "methods_and_checks": ["Plane-wave PAW DFT, with waves that fade out about a cutoff of 510 eV and end at 561, a shifted 2×2×1 k-mesh and 0.2 eV of Gaussian smearing, extrapolated to none. The meta-GGA r²SCAN relaxed all the atoms, and so did the screened hybrid HSE06 for a defect that was put over 3.5 Å into the oxide. The other values, with the meta-GGA LAK's and the GGA PBEsol's, are single points on r²SCAN's structures. Each functional's last run had a search for lower electronic states, and a free spin unless a note says otherwise. A hybrid gives the oxide the widest gap of these, and is the least suited to the metal. Against 10 measured barriers for electrons, in stacks with stoichiometric interfaces, HSE06 was 1.34 eV off on average (42% of their size), mostly too low. That failed our check, as it did no better between like cases than predicting no change. Against 8 measured barriers for electrons, in stacks with oxidised interfaces, HSE06 was 0.80 eV off on average (25% of their size), mostly too low. That failed our check, as it did no better between like cases than predicting no change. A defect's shift of the barrier had the measured sign in 9 of 9 cases in HSE06, as a median over sites, though 7 of those medians were under 0.1 eV. No formation energy or size of a shift was checked. The members also differ in their sites' own bonding. Each stack has its own density, of 6 to 11 × 10¹³ defects per cm², and no energy is corrected to a lone defect."], "members": [{"member": "Mo(110) with 1.8 more O per nm², in the electrode's outer plane at interface 1", "HSE06": -0.15, "LAK": -0.15, "r²SCAN": -0.15, "PBEsol": -0.13}, {"member": "Ru(0001) with 1.1 more O per nm², 1.0 Å from the electrode's outer plane at interface 1", "note": "The defect's forces on r²SCAN's structure reach 0.7 eV/Å in HSE06, so a relaxation of its own would lower that energy. With a free spin HSE06 makes a false magnet of this electrode (0.32 μB on its average atom), so its values here have no spin.", "HSE06": 0.09, "LAK": 0.06, "r²SCAN": 0.06, "PBEsol": 0.04}, {"member": "TaN(001) with 4.0 more O per nm², 2.0 Å from the electrode's outer plane at interface 1", "note": "In r²SCAN the bonding also changed over 5 Å from the defect (Ta117–O272), which is particular to this model, and the bands' shifts include that dipole. The barrier's shift is this form's, and not the defect's in general. In r²SCAN another form, in which no atom has left its site, is 0.68 eV higher, and at this cell's density shifts it by +0.58 eV instead of +0.33. The defect's forces on r²SCAN's structure reach 0.6 eV/Å in PBEsol, so a relaxation of its own would lower that energy.", "HSE06": 0.43, "LAK": 0.43, "r²SCAN": 0.41, "PBEsol": 0.38}, {"member": "TiN(001) with 1.7 more O per nm², 2.0 Å from the electrode's outer plane at interface 1", "note": "The barrier's shift is this form's, and not the defect's in general. In r²SCAN another form is 0.08 eV higher, and at this cell's density shifts it by +0.44 eV instead of +0.25.", "HSE06": 0.3, "LAK": 0.29, "r²SCAN": 0.29, "PBEsol": 0.26}, {"member": "W(110) with 1.8 more O per nm², 1.3 Å from the electrode's outer plane at interface 1", "HSE06": 0.2, "LAK": 0.17, "r²SCAN": 0.17, "PBEsol": 0.16}], "agreement": {"margin": 0.02, "all methods": {"on_each_member's_sign": {"agree": 5, "disagree": 0}, "on_each_pair's_order": {"agree": 10, "disagree": 0}}, "LAK against HSE06": {"on_each_member's_sign": {"agree": 5, "disagree": 0}, "on_each_pair's_order": {"agree": 10, "disagree": 0}, "mean_difference": -0.014, "mean_absolute_difference_as_percent_of_the_mean_size": 6.0, "mean_absolute_difference_in_changes_between_members_as_percent_of_their_mean_size": 6.6}, "r²SCAN against HSE06": {"on_each_member's_sign": {"agree": 5, "disagree": 0}, "on_each_pair's_order": {"agree": 10, "disagree": 0}, "mean_difference": -0.018, "mean_absolute_difference_as_percent_of_the_mean_size": 7.7, "mean_absolute_difference_in_changes_between_members_as_percent_of_their_mean_size": 5.8}, "PBEsol against HSE06": {"on_each_member's_sign": {"agree": 5, "disagree": 0}, "on_each_pair's_order": {"agree": 10, "disagree": 0}, "mean_difference": -0.032, "mean_absolute_difference_as_percent_of_the_mean_size": 17.1, "mean_absolute_difference_in_changes_between_members_as_percent_of_their_mean_size": 10.9}}}]}